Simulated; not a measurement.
{"formula": "CaLaBi6", "space_group": "P4/mmm", "property": "surface energy and work function", "of": {"face": "(0 0 1)", "terminations": ["CaBi, with 2 Bi at 2.47 Å beneath it as cut", "2 Bi, with LaBi at 2.55 Å beneath it as cut"]}, "method": {"name": "r²SCAN+rVV10 on a slab", "program": "dft", "known_error": "In our r²SCAN tests, work functions were 0.2 eV too low on average and up to 0.7 (37 faces of 16 crystals), and five elements' mean surface energies within 21% of measurement; compounds' are untested."}, "notes": ["The surface stress is rough: in our test on one face of a metal, it went from 0.8 to 1.9 N/m with the mesh and the thickness.", "The cut breaks 16.5 Bi–Bi (3.49 Å) and 16.5 Ca–Bi (3.49 Å) bonds per nm², for the two new faces together.", "The slab's two sides differ, so its energy and stress are their means, and any pair of numbers is in the order of the terminations.", "The slab is bare and stoichiometric. A learned potential (PET-OMat) chose its cut and starting positions, from which r²SCAN+rVV10 relaxed it, with its middle held. A reconstruction may have been missed, and no other thickness was tried.", "The values leave out spin–orbit coupling."], "values": {"mean_surface_energy_J_per_m2": 0.64, "work_function_eV": [3.53, 4.45], "mean_tensile_surface_stress_averaged_over_directions_N_per_m": 0.9, "outer_atoms_move_out_from_slab_middle_A": [{"Ca": -0.33, "Bi": -0.05}, {"Bi": -0.05}]}, "structure": {"cell": {"a": 4.929, "c": 10.043}, "sites": [["Ca", "1a", 0, 0, 0], ["La", "1b", 0, 0, 0.5], ["Bi", "1c", 0.5, 0.5, 0], ["Bi", "1d", 0.5, 0.5, 0.5], ["Bi", "4i", 0, 0.5, 0.2458]], "relaxed_in": "r²SCAN+rVV10", "starting_structure": "a calculated one from the Alexandria database", "slab": {"atoms": 16, "thickness_A": 20.1, "surface_cell": {"a": 4.93, "b": 4.93, "gamma": 90.0}}}, "ground_state": {"method": "r²SCAN+rVV10", "program": "dft", "energy_above_hull_meV_per_atom": 39, "magnetic_order": "none"}, "notes_on_the_results": {"notes": ["Another cut of this face gives 0.63 J/m², as the mean of its two sides.", "Another cut of this face gives 0.69 J/m².", "The remaining notes are on the crystal's structure and ground state.", "Spin–orbit coupling takes the ground state's density of states at the Fermi level from 0.48 to 0.60 per eV per atom."]}, "run_times": {"this_property": ["The learned potential PET-OMat, first guess at the structure, which DFT may not use (8 atoms): 8 s on 4 vCPUs (AMD EPYC).", "The learned potential PET-OMat, screening and relaxations of candidate slabs, 3 runs (at most 112 atoms): from 25 s (1 face) to 2.9 min (13 faces) on 16 vCPUs (AMD EPYC), summing to 3.8 min.", "r²SCAN+rVV10 relaxation in a fixed cell, 6 runs (cell with vacuum): from 21 s (16 atoms, 64 k-points, 4 steps) to 2.8 min (32 atoms, 36 k-points, 6 steps) on 16 vCPUs, summing to 7.8 min.", "r²SCAN+rVV10 single point, 11 runs: from 9 s (8 atoms, 847 k-points) to 65 s (32 atoms, 40 k-points, cell with vacuum) on 16 vCPUs, summing to 6.6 min.", "Together these used 4.9 vCPU-hours.", "These runs were for 6 cuts of its faces together."]}}